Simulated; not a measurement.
{"material": "amorphous SiO₂/largely crystalline HfO₂ with an oxide layer of B, at 3.6×10¹⁴ cations/cm²", "family": "thinner and thicker dipole layers between amorphous silica and largely crystalline hafnia", "design": {"dopant": "B", "codopant": null, "share": 50, "cations": 4}, "added_cations_1e14_per_cm2": {"B": 3.63}, "method": "Learned potentials made this structure. NEP89 quenched the two films, and PET-MAD relaxed them, and then, with every mass set to 25 u, melted the middle of the stack at 5000 K, held it at 3200 K for 4.5 ps, cooled it to 1400 K in 9 ps and then to 100 K, and relaxed it. r²SCAN at 500 eV (PAW, Γ point, dipole correction) then relaxed it for up to 12 steps, towards 0.12 eV/Å. Atoms tagged 0 stayed where the potentials put them, and those tagged 2 moved as one body. The undoped stacks' and crystalline oxides' values were calculated beforehand in the DFT code, with the same PAW files. A threshold shift is the vacuum step of a blank, which is the same stack with a layer of HfO₂, less this stack's. The blank's layer has as many cations as this one. What HSE06 adds to the blank is taken from a blank with eight. No cell was tested for whether bonds still join the silica to the hafnia.", "check_against_measurements": "At this dose the method failed its check. With La, Al and Y, mean shifts from the blank were 0.165 V off, where predicting no shift gives 0.166, though the three came out in the measured order. From the stack with no layer, which wasn't the check's zero, they were 0.05 V off. The measured values were interpolated or scaled from other doses, and the other elements and quantities are unchecked at this one. No measured shift was compared for B.", "limits": "There is no silicon channel, gate metal or fixed charge, and the layer was put at the interface by hand. The potentials have no explicit long-range electrostatics. PET-MAD's energies favour large dipoles more than r²SCAN's do, so it probably exaggerates differences between layers. The slab's free faces can set its gap. The melt's height is fixed by an assumed volume for each oxide, which the added thickness mostly repeats.", "note": "This is one small glass. Its step scatters from glass to glass by 0.6 to 1.2 V, depending on the layer, so only the mean of many is a prediction. A state's shares are as the DFT code divides it among the atoms, and another division would give other shares.", "zero_of_the_shifts": "The blank only adds HfO₂ to HfO₂, which should shift nothing, yet its vacuum step lies 0.21 ± 0.05 V from that of the stack with no layer, for an unknown cause. So the zero of these shifts is unsure by about that much, and those from the blank were mostly more negative than the measured ones. This layer's mean shift is negative from the blank and positive from the stack with no layer, so the calculation doesn't show which way it moves a threshold.", "threshold_shift_of_all_cells_V": {"mean": -0.098, "standard_error": 0.08, "cells": 127, "mean_from_the_stack_with_no_layer": 0.111}, "r2SCAN": {"vacuum_step_hafnia_less_silica_eV": -1.775, "slab_gap_eV": 4.174, "highest_filled_state_shares": {"O": 0.95, "Si": 0.0, "Hf": 0.03, "B": 0.02}, "lowest_empty_state_shares": {"O": 0.39, "Si": 0.0, "Hf": 0.61, "B": 0.0}, "threshold_shift_V": 0.162, "largest_force_left_eV_per_angstrom": 0.087, "dopants": {"B": {"effective_coordination_number": 2.98, "oxygen_bond_angstrom": 1.371, "share_of_its_oxygens_on_Si": 0.18, "share_of_its_oxygens_on_Hf": 0.73}}, "Si_O_Si_bridges": 42, "oxygens_on_one_Si": 12, "O_O_bonds": 0}, "structure_from_the_learned_potentials": {"cell_angstrom": [10.5, 10.5, 28.0], "elements": "O O O O O O Si O O O O Si O Si O O O O O O Si Si O O O Si O O Si Si O O Si O O O Si Si O O O Si O Si O Si O O O O O Si Si Si O O Si Si O Si O Si O Si O O O Si O O O Si O Hf Hf O O Hf O Hf Hf O O Hf O O Hf O O O O O Hf Hf Hf O O O O O O Hf O Hf O O O Hf O Hf O Hf Hf Hf O O Hf O O O O O O Hf O O O O O O O O Hf O O O Hf Hf O O Hf Hf O O O O O B O B B O O B", "tags": "0111001010010010101010111001010000101100101101000110011100100100110111011222112211222222211111112221222212221112211111212111122211211221212221111111111111", "positions_angstrom": [[5.513, 0.102, 5.717], [9.462, 0.674, 9.958], [10.249, 6.565, 12.231], [6.001, 6.835, 10.654], [1.048, 9.253, 6.481], [4.401, 6.578, 8.606], [4.354, 3.49, 9.8], [0.268, 1.223, 5.676], [4.662, 0.708, 12.39], [9.171, 1.807, 7.662], [7.974, 6.078, 5.548], [4.244, 3.704, 16.067], [6.774, 4.021, 6.526], [9.333, 6.546, 8.29], [7.612, 0.561, 12.108], [2.059, 8.61, 8.794], [9.149, 8.985, 11.403], [5.366, 3.629, 8.608], [9.524, 6.885, 9.849], [2.837, 3.448, 9.168], [5.076, 7.665, 9.584], [8.251, 4.642, 6.327], [4.697, 4.583, 10.942], [7.044, 5.05, 12.409], [4.918, 5.922, 13.146], [6.03, 10.327, 8.731], [4.247, 4.987, 6.563], [6.152, 10.437, 10.293], [10.263, 1.562, 8.815], [2.441, 8.931, 10.31], [8.074, 7.434, 7.735], [4.642, 2.486, 6.309], [9.298, 1.867, 6.042], [9.106, 3.44, 5.605], [9.126, 0.836, 14.676], [2.879, 0.58, 6.216], [6.089, 0.003, 11.904], [0.911, 5.454, 12.429], [4.71, 0.629, 8.191], [7.489, 8.835, 5.621], [2.33, 2.36, 11.525], [4.408, 0.924, 6.601], [1.167, 8.307, 11.082], [3.517, 1.23, 11.31], [7.22, 0.104, 7.678], [5.714, 5.603, 11.698], [5.75, 8.758, 8.494], [9.016, 5.047, 7.716], [2.831, 7.26, 6.66], [10.148, 0.713, 12.498], [2.678, 10.481, 10.705], [1.318, 0.357, 6.597], [1.547, 7.996, 7.387], [1.689, 3.354, 10.361], [2.764, 3.362, 15.456], [1.449, 4.823, 11.027], [7.268, 7.373, 6.302], [4.265, 6.544, 6.984], [5.944, 9.034, 12.569], [5.257, 3.793, 6.995], [1.049, 0.831, 8.134], [5.669, 8.679, 14.121], [5.643, 7.14, 6.341], [7.098, 10.354, 6.066], [4.573, 2.021, 10.384], [3.901, 8.262, 10.547], [0.276, 7.023, 7.67], [9.073, 0.133, 11.453], [6.715, 7.51, 14.53], [0.336, 2.846, 9.635], [8.124, 0.929, 5.404], [10.132, 7.728, 11.112], [9.118, 1.195, 17.786], [0.436, 1.868, 22.165], [0.437, 7.122, 22.163], [5.689, 3.021, 22.587], [6.827, 5.928, 16.504], [8.409, 2.071, 16.071], [9.19, 8.272, 22.588], [9.187, 9.707, 21.06], [0.304, 0.268, 18.34], [9.279, 9.587, 19.022], [2.181, 8.27, 22.59], [7.436, 7.124, 22.168], [7.436, 0.618, 20.579], [3.936, 0.618, 20.577], [2.187, 4.456, 21.067], [5.687, 8.272, 22.596], [9.187, 5.83, 22.537], [5.604, 4.921, 18.921], [2.177, 4.72, 18.772], [3.824, 7.772, 18.143], [3.6, 6.344, 14.47], [8.118, 7.607, 16.125], [7.501, 10.445, 18.362], [8.951, 6.732, 17.803], [7.44, 3.344, 20.772], [3.936, 5.869, 20.582], [0.44, 5.861, 20.584], [4.153, 8.185, 14.503], [0.438, 3.335, 20.774], [3.936, 7.12, 22.168], [5.684, 0.58, 22.534], [2.185, 9.705, 21.058], [5.473, 3.813, 15.071], [0.436, 8.585, 20.765], [2.189, 5.828, 22.538], [5.688, 4.461, 21.062], [0.54, 10.011, 14.298], [3.891, 0.903, 18.343], [5.993, 10.066, 14.898], [5.686, 9.709, 21.064], [9.19, 4.459, 21.066], [7.532, 5.126, 18.209], [8.827, 6.04, 14.829], [9.395, 4.57, 19.01], [1.657, 3.36, 17.115], [4.13, 2.895, 17.499], [2.184, 3.017, 22.595], [2.044, 6.165, 13.378], [3.937, 3.343, 20.777], [0.791, 9.991, 16.652], [0.71, 5.215, 16.642], [3.908, 5.817, 18.447], [1.506, 7.574, 18.355], [9.185, 0.578, 22.532], [3.937, 8.592, 20.779], [0.436, 0.611, 20.58], [5.564, 10.393, 18.982], [2.46, 9.712, 18.792], [7.435, 5.87, 20.584], [8.26, 3.592, 14.687], [0.193, 6.053, 18.431], [9.187, 3.02, 22.592], [5.685, 5.83, 22.536], [3.898, 5.38, 16.398], [7.437, 1.874, 22.161], [10.042, 4.518, 15.018], [7.436, 8.592, 20.777], [2.185, 0.575, 22.53], [3.936, 1.87, 22.163], [6.966, 5.176, 14.446], [9.784, 8.509, 15.625], [7.652, 3.466, 17.309], [4.424, 0.266, 16.568], [6.704, 0.97, 16.64], [1.855, 1.695, 18.254], [2.608, 8.354, 18.382], [10.45, 2.833, 16.189], [0.202, 9.485, 15.53], [5.675, 0.235, 16.032], [7.202, 8.908, 17.263], [0.359, 4.232, 13.31], [10.092, 0.386, 13.838]]}, "structure_after_r2SCAN": {"cell_angstrom": [10.5, 10.5, 28.0], "elements": "O O O O O O Si O O O O Si O Si O O O O O O Si Si O O O Si O O Si Si O O Si O O O Si Si O O O Si O Si O Si O O O O O Si Si Si O O Si Si O Si O Si O Si O O O Si O O O Si O Hf Hf O O Hf O Hf Hf O O Hf O O Hf O O O O O Hf Hf Hf O O O O O O Hf O Hf O O O Hf O Hf O Hf Hf Hf O O Hf O O O O O O Hf O O O O O O O O Hf O O O Hf Hf O O Hf Hf O O O O O B O B B O O B", "tags": "0111001010010010101010111001010000101100101101000110011100100100110111011222112211222222211111112221222212221112211111212111122211211221212221111111111111", "positions_angstrom": [[5.513, 0.102, 5.717], [9.472, 0.668, 9.96], [10.285, 6.554, 12.228], [6.028, 6.828, 10.632], [1.048, 9.253, 6.481], [4.401, 6.578, 8.606], [4.354, 3.49, 9.796], [0.268, 1.223, 5.676], [4.682, 0.715, 12.391], [9.171, 1.807, 7.662], [7.974, 6.078, 5.548], [4.309, 3.691, 16.064], [6.774, 4.021, 6.526], [9.333, 6.546, 8.29], [7.63, 0.548, 12.114], [2.059, 8.61, 8.794], [9.168, 8.977, 11.414], [5.366, 3.629, 8.608], [9.532, 6.883, 9.852], [2.837, 3.448, 9.168], [5.084, 7.66, 9.578], [8.251, 4.642, 6.327], [4.706, 4.581, 10.938], [7.083, 5.025, 12.363], [4.968, 5.913, 13.118], [6.03, 10.327, 8.731], [4.247, 4.987, 6.563], [6.17, 10.456, 10.289], [10.263, 1.562, 8.815], [2.455, 8.925, 10.307], [8.074, 7.434, 7.735], [4.642, 2.486, 6.309], [9.298, 1.867, 6.042], [9.106, 3.44, 5.605], [9.156, 0.812, 14.672], [2.879, 0.58, 6.216], [6.104, 0.004, 11.895], [0.957, 5.453, 12.409], [4.71, 0.629, 8.191], [7.489, 8.835, 5.621], [2.336, 2.352, 11.521], [4.408, 0.924, 6.601], [1.182, 8.308, 11.087], [3.532, 1.228, 11.311], [7.22, 0.104, 7.678], [5.749, 5.59, 11.666], [5.75, 8.758, 8.494], [9.016, 5.047, 7.716], [2.831, 7.26, 6.66], [10.174, 0.699, 12.495], [2.708, 10.474, 10.698], [1.318, 0.357, 6.597], [1.547, 7.996, 7.387], [1.694, 3.343, 10.355], [2.826, 3.336, 15.453], [1.471, 4.822, 11.006], [7.268, 7.373, 6.302], [4.265, 6.544, 6.984], [5.95, 9.023, 12.531], [5.257, 3.793, 6.995], [1.049, 0.831, 8.134], [5.71, 8.655, 14.085], [5.643, 7.14, 6.341], [7.098, 10.354, 6.066], [4.58, 2.027, 10.388], [3.909, 8.244, 10.547], [0.276, 7.023, 7.67], [9.089, 0.124, 11.452], [6.776, 7.5, 14.477], [0.334, 2.844, 9.639], [8.124, 0.929, 5.404], [10.15, 7.722, 11.112], [9.178, 1.151, 17.744], [0.486, 1.861, 22.132], [0.487, 7.116, 22.13], [5.739, 3.014, 22.554], [6.917, 5.904, 16.439], [8.448, 2.063, 16.057], [9.24, 8.265, 22.555], [9.237, 9.701, 21.026], [0.351, 0.246, 18.306], [9.338, 9.561, 18.994], [2.232, 8.263, 22.556], [7.486, 7.117, 22.135], [7.486, 0.612, 20.546], [3.986, 0.611, 20.544], [2.237, 4.45, 21.033], [5.737, 8.265, 22.563], [9.237, 5.823, 22.504], [5.634, 4.985, 18.872], [2.222, 4.653, 18.753], [4.064, 7.855, 18.053], [3.658, 6.31, 14.446], [8.198, 7.591, 16.047], [7.553, 10.396, 18.318], [9.054, 6.723, 17.727], [7.49, 3.338, 20.739], [3.987, 5.863, 20.548], [0.49, 5.854, 20.551], [4.202, 8.148, 14.486], [0.488, 3.328, 20.741], [3.986, 7.114, 22.135], [5.734, 0.574, 22.5], [2.236, 9.699, 21.025], [5.519, 3.825, 15.046], [0.486, 8.578, 20.732], [2.239, 5.821, 22.505], [5.738, 4.454, 21.029], [0.641, 10.096, 14.331], [3.952, 0.871, 18.305], [6.047, 10.034, 14.866], [5.736, 9.702, 21.031], [9.24, 4.452, 21.032], [7.576, 5.13, 18.163], [8.899, 6.021, 14.769], [9.463, 4.582, 18.969], [1.714, 3.34, 17.102], [4.231, 2.839, 17.471], [2.235, 3.01, 22.562], [2.111, 6.152, 13.342], [3.987, 3.337, 20.744], [0.861, 9.853, 16.68], [0.787, 5.216, 16.606], [3.918, 5.896, 18.427], [1.851, 7.368, 18.466], [9.236, 0.571, 22.499], [3.988, 8.585, 20.746], [0.486, 0.604, 20.547], [5.625, 10.362, 18.951], [2.546, 9.661, 18.768], [7.486, 5.864, 20.551], [8.325, 3.574, 14.67], [0.274, 6.032, 18.402], [9.237, 3.013, 22.558], [5.735, 5.823, 22.503], [3.947, 5.357, 16.407], [7.487, 1.868, 22.128], [10.106, 4.509, 15.005], [7.486, 8.585, 20.744], [2.235, 0.569, 22.497], [3.986, 1.864, 22.129], [7.038, 5.14, 14.395], [9.855, 8.492, 15.503], [7.68, 3.441, 17.318], [4.481, 0.22, 16.542], [6.759, 0.928, 16.61], [1.912, 1.648, 18.203], [2.826, 8.329, 18.386], [10.49, 2.83, 16.199], [0.281, 9.465, 15.504], [5.726, 0.192, 16.004], [7.277, 8.87, 17.214], [0.426, 4.226, 13.303], [10.141, 0.395, 13.838]]}, "run_times": ["melt and quench of 2 cells with the learned potential PET-MAD, 64 runs (154 atoms): 2,157 to 5,452 s each on 4 vCPUs (AMD EPYC, Intel Xeon).", "r²SCAN relaxation, 128 runs (154 atoms): 102 to 802 s each on 16 vCPUs (AMD EPYC, Intel Xeon).", "HSE06 single point, 4 runs (154 atoms): 323 to 417 s each on 16 vCPUs (AMD EPYC)."]}